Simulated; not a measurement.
{"formula": "Sc3Mg2Cu2", "space_group": "Cmmm", "property": "optical response and colour of a metal", "method": {"name": "r²SCAN", "program": "dft", "known_error": "In our tests on 21 metals, its reflectance near 633 nm missed the measured one by 4 percentage points in the median, but by 19 to 28 in copper, TiN and AuAl₂, and in an earlier test by 38 in VN."}, "notes": ["The spectrum is that of independent particles, without local fields or spin–orbit coupling. The free electrons' damping isn't calculated, but taken as 0.1 eV. The transitions between bands are smeared by 0.1 eV, and their lifetimes, which would smooth peaks and dips, are left out.", "A reflectance is a flat surface's at normal incidence, and the colour is that of its mirror reflection in daylight. They and ε are means over polarisations. The film is free-standing and has that mean ε, and the sunlight is AM1.5G. The sphere is far smaller than the wavelength, and a value for a range is a mean over photon energy.", "r²SCAN puts the filled d bands of Cu too high, so any transitions from them begin too low, in a true metal by some tenths of an eV. These are the figures of the magnetic order that is given, and can change much with that order. The plasma energy and colour can be far off if the moments are false.", "The lowest plasmon is taken as the first energy at which ε₁ rises through zero with an ε₂ under 2, or under 5 if that zero is sharp. The strongest peak of energy loss can lie far higher. Over 8 eV ε₁ often grazes zero, so the plasmon can be many eV wide, and another zero could have counted. Its energy hasn't been tested against measurement."], "caution": "The crystal's structure or ground state is in some doubt; see the notes after the results.", "values": {"unscreened_plasma_energy_of_free_electrons_eV": 3.9, "least_unscreened_plasma_energy_over_polarisations_eV": 2.86, "polarisation_of_plasmon_and_onset": "along c", "lowest_plasmon_eV": 12.47, "interband_onset_eV": null, "reflectance_percent": {"450 nm": 53, "550 nm": 57, "633 nm": 58, "650 nm": 59}, "permittivity_at_633_nm": {"ε1": -6.2, "ε2": 14}, "interband_ε2": {"0.5 eV": 75, "0.75 eV": 54, "1 eV": 33, "1.25 eV": 25, "1.5 eV": 18, "2 eV": 14, "3 eV": 7.4, "5 eV": 8.0}, "plasmonic_quality_−ε1/ε2_at_633_nm": 0.44, "colour_CIELAB": {"L*": 80, "a*": 0, "b*": 4, "C*": 4}, "sunlight_absorbed_by_an_opaque_piece_percent": 36, "daylight_through_a_10_nm_film_percent": 33, "width_of_hyperbolic_range_eV": 0.0, "absorption_of_a_small_sphere_in_water_um2_per_um3": {"400 to 700 nm": 26, "700 to 1350 nm": 5.8}, "mean_interband_ε2_from_800_to_2500_nm": 39}, "structure": {"cell": {"a": 4.22, "b": 20.111, "c": 3.293}, "sites": [["Sc", "2a", 0, 0, 0], ["Sc", "4i", 0, 0.1759, 0], ["Mg", "4j", 0, 0.4167, 0.5], ["Cu", "4j", 0, 0.2829, 0.5]], "relaxed_in": "r²SCAN", "starting_structure": "a calculated one from the Alexandria database"}, "ground_state": {"method": "r²SCAN", "program": "dft", "energy_above_hull_meV_per_atom": 38, "magnetic_order": "ferromagnetic", "kind_of_order_is_decided_in_this_method": false}, "notes_on_the_results": {"notes": ["The free electrons' plasma energy is 3.90 eV (4.2 along a, 2.9 along b and 4.4 along c). The plasmon is given for light polarised along c, where the crystal conducts best. That polarisation's ε₁ first rises through zero at 4.11 eV, but with an ε₂ of 4.4 that is too damped to count as a plasmon. With such a loss a zero counts only if its width is under a fifth of its energy, and this one's width is 0.93 eV. The lowest zero that is sharp, or has little loss, is the plasmon at 12.47 eV.", "Up to 8 eV, the mean ε₂ of the transitions between bands has a local peak of 8.2 at 4.9 eV. For light polarised along c, the ε₂ of the transitions between bands is already over 1 at 0.3 eV, the lowest energy that is looked at, so no onset is given. A clear window, in which it stays under 1 just above the plasmon, is looked for only where the plasmon lies under 5 eV.", "At 633 nm, depending on the polarisation, it reflects 57% along a, 62% along b and 57% along c, a contrast of 5 points.", "Between 0.5 and 5 eV, a small sphere of it in water absorbs with its most prominent peak at 3.89 eV, where its cross-section for each volume is 63 μm² per μm³ and ε is −2.1 + 4.6i for the polarisation that absorbs most. The sphere's plasmon needs ε₁ near −3.5 and a small ε₂.", "From 4.44 eV to 4.90 eV, ε₁ is negative for one polarisation and positive for another, and that is the widest of several such stretches. But to count as hyperbolic it has to be larger in size than ε₂ in both, and no such range is 0.05 eV wide. Within that stretch it comes nearest at 4.56 eV, where ε is 0.40 + 7.0i along a, 2.0 + 7.6i along b and −0.68 + 6.7i along c.", "The remaining notes are on the crystal's structure and ground state.", "The magnetic order is undecided, since the lowest states are too close to rank with confidence. DFT often gives a metal weak moments that the real one lacks, so this one's may not be real."]}, "run_times": {"this_property": ["r²SCAN single point with independent-particle optics (7 atoms, 640 k-points, 320-point k-mesh for the optics, 105 bands, k·p interpolation between the k-points, spin-polarised): 53 s on 16 vCPUs (AMD EPYC)."]}}